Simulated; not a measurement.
{"material": "perovskite SrZrO₃ with 1 La for Sr and 1 Li for Sr in 8 formula units, in the lowest arrangement found, stress-free", "wanted": "its permittivity, soft modes and gap, as a capacitor's dielectric", "series": ["perovskite SrMO₃ with 1 La for Sr and 1 Li for Sr in 8 formula units, in the lowest arrangement found, stress-free: M changes", "perovskite SrZrO₃ with 1 La for Sr in 8 formula units, made neutral, in the lowest arrangement found, stress-free: what makes it neutral changes", "perovskite AZrO₃ with 1 La for A and 1 Li for A in 8 formula units, in the lowest arrangement found, stress-free: A changes", "perovskite SrZrO₃ with 1 M for Sr and 1 Li for Sr in 8 formula units, in the lowest arrangement found, stress-free: M changes", "perovskite SrZrO₃ with 1 La for Sr and 1 M for Sr in 8 formula units, in the lowest arrangement found, stress-free: M changes"], "method": "Plane-wave PAW DFT in VASP 6.6.1 (a patched build, r10), at 0 K and without spin, in a neutral periodic cell, Sr₆LaLiZr₈O₂₄. It has a cutoff of 600 eV, mostly the GW potentials, a correction for Pulay stress, and 8 k-points, moved a quarter of a step off Γ. The learned potential PET-MAD relaxed all 3 distinct arrangements of the added and missing atoms. It then searched for distortions from 40 shaken starts, and PBEsol relaxed its lowest 3 minima and went on from the lowest. Each functional relaxed the atoms and the lattice itself, and went on downhill wherever a vibration at Γ was unstable, alone or with a strain, whose stiffness was taken from the learned potential. So only distortions with this cell's period were tried. Force constants are by central differences: along all 117 directions in PBEsol, and along the soft and polar ones (24 in r²SCAN+rVV10 and 24 in the LDA) in the others, with PBEsol's between the rest. Optical permittivities and Born charges are by perturbation theory, which VASP doesn't have for meta-GGAs. So each permittivity that is labelled r²SCAN+rVV10 has that functional's structure and forces, but PBEsol's optical part and Born charges on that structure. For fields of 1 MV/cm, the atoms are relaxed at fixed strain under the field's forces on their zero-field Born charges, with the symmetry that the field leaves. Gaps are on a finer mesh through Γ. A hybrid's is for the r²SCAN+rVV10 structure, as PBEsol's gap there plus the hybrid's change from it on a coarse mesh. The dielectric-dependent hybrid is PBE0 with its share of exact exchange set to 1 over PBEsol's mean optical permittivity there.", "definitions": "Permittivities are relative and at fixed strain, for one domain with classical ions at 0 K, and have no part from moving walls, hopping defects or carriers. a, b and c are the conventional axes of the ideal perovskite structure, as this cell deforms them. Where it shears them, values along a, b and c are along the three perpendicular directions that lie nearest to them. A mean is a third of the trace. A numerical range is for every force constant being 0.1 eV/Å² stiffer or softer, and a permittivity is given as over a value where a direction that carries a dipole is too flat to resolve. The permittivity between two fields is the change in electric displacement over the change in field, each applied to the relaxed cell. An axis's soft mode is the lowest transverse vibration that gives at least a tenth of the ions' permittivity along it, or else the one that gives most. Where several give about a tenth, a slight change in the forces can change which that is. A negative frequency is an imaginary one. A polar distortion is one that allows a polarisation which the ions on their ideal sites wouldn't, and may be only a dopant's off-centring. Shifts are from the nearest ideal sites, less the anions' mean shift. Their polarisation has no part from the electrons, and includes that of the atoms that move around a dopant or vacancy, which isn't ferroelectricity. Space groups hold within 0.012 Å, and coordinations are Hoppe's effective ones. A cell's framework is the bonds of the cations on Zr's sites, up to 1.3 times each one's mean length. The cell counts as its phase while it keeps most of the ideal framework's bonds, gains few others, and keeps roughly its shape, so it may be tilted, distorted, or rebuilt around a dopant.", "known_errors": ["Against measurements, where the first method is judged by marks that were set beforehand. In these checks alone, a cell with any polar distortion counts as having a 1/ε of 0, since none of the measured crystals is ferroelectric.", "1/ε of zirconates, hafnates, scandates and like perovskites at room temperature, in r²SCAN+rVV10, PBEsol and the LDA: 22 values are off by a mean 10%, 13% and 11%, or with signs −2.5%, −8% and −2.3% (mark 20%). That passes.", "1/ε between undoped oxides or their axes, in r²SCAN+rVV10, PBEsol and the LDA: 20 changes are off by 23%, 24% and 26% of their mean size (mark 50%); the sign is right in 20, 20 and 20 of 20 (mark 80%). That passes. Scored again afterwards, with each polar cell's own permittivity: 20 changes are off by 24%, 26% and 26% of their mean size; the sign is right in 20, 19 and 20 of 20.", "1/ε with doping or alloying, in rutile, perovskites and MgO, where Al in rutile has only a sign, in r²SCAN+rVV10, PBEsol and the LDA: 7 changes are off by 132%, 122% and 136% of their mean size (mark 50%); the sign is right in 8, 5 and 7 of 10 (mark 80%). That misses. Scored again afterwards, with each polar cell's own permittivity: 7 changes are off by 62%, 72% and 63% of their mean size; the sign is right in 8, 6 and 7 of 10.", "The permittivity in a field has no check against measurements for such oxides.", "Undoped oxides' soft modes at room temperature, in r²SCAN+rVV10, PBEsol and the LDA: 11 values are off by a mean 17%, 27% and 15%, or with signs −14%, −27% and −9% (mark 15%). That misses.", "Undoped oxides' lattice constants at room temperature, in r²SCAN+rVV10, PBEsol and the LDA: 12 values are off by a mean 0.2%, 0.3% and 1.2%, or with signs −0.2%, −0.3% and −1.2% (mark 0.5%). That passes.", "Undoped oxides' optical permittivity, which for the first method is PBEsol's on its structure, in r²SCAN+rVV10, PBEsol and the LDA: 7 values are off by a mean 15%, 16% and 15%, or with signs 15%, 16% and 15% (mark 10%). That misses.", "Undoped oxides' gaps, mostly optical ones, in HSE06, the dielectric-dependent hybrid, r²SCAN+rVV10, PBEsol and the LDA: 18 values are off by a mean 8%, 6%, 29%, 42% and 40%, or with signs −2.6%, 3.0%, −29%, −42% and −40% (mark 10%); 11 changes are off by 38%, 20%, 38%, 48% and 43% of their mean size (mark 50%); the sign is right in 10, 11, 10, 9 and 10 of 11 (mark 80%). That passes.", "A ferroelectric cell's permittivity is that of one frozen domain. So a dopant or strain that makes it more polar can lower it here, and yet raise it at room temperature, by bringing the Curie point nearer. No such permittivity has a check against measurements.", "A finer k-mesh moved a soft mode's force constant by up to 0.1 eV/Å² in rutile, anatase and SrTiO₃, which is about 3% of a permittivity of 100, and 30% of one of 1,000. Equivalent axes can differ by as much. Four cases were repeated whole on finer meshes, which moved their gaps by under 1%.", "In the first 63 repeats in Quantum ESPRESSO, with other potentials, PBEsol's 1/ε differed by a median 3%. Soft crystals differed more: KTaO₃'s permittivity was about 330 here and 2,500 there, and BaO's 109 and 75.", "A doped cell is one arrangement, and not an average over them. So the arrangement, and the cell's shape, can decide the sign of a change, and of a trend with the share.", "The learned potential slightly favours polar forms. Of the first 135 cells that were searched again from another seed, two ended lower, by 1 and 4 meV per formula unit. "], "doubts": ["Some of these results are doubtful; see the notes after them."], "static_permittivity_along_a_b_c": {"r²SCAN+rVV10": [31.4, 36.7, 30.2], "LDA": [30.3, 35.1, 28.1]}, "mean_static_permittivity": {"r²SCAN+rVV10": 32.8, "LDA": 31.2}, "optical_permittivity_along_a_b_c": {"LDA": [4.66, 4.7, 4.67]}, "its_share_of_the_ions'_permittivity": {"r²SCAN+rVV10": [0.13, 0.21, 0.15], "LDA": [0.14, 0.24]}, "gap_eV": {"r²SCAN+rVV10": 4.38, "LDA": 3.89, "HSE06": 5.46, "dielectric-dependent hybrid": 5.87}, "dielectric-dependent_hybrid's_share_of_exact_exchange": 0.213, "space_group": {"r²SCAN+rVV10": "Pm, with a polar distortion", "PBEsol": "Pm, with a polar distortion", "LDA": "Pm, with a polar distortion"}, "a_b_c_A": {"r²SCAN+rVV10": [4.087, 4.079, 4.089], "LDA": [4.042, 4.034, 4.047]}, "angles_deg": {"r²SCAN+rVV10": [89.2, 90.0, 90.0], "LDA": [89.0, 90.0, 90.0]}, "volume_per_formula_unit_A3": {"r²SCAN+rVV10": 68.16, "LDA": 65.98}, "mean_polar_shift_of_Zr_along_a_b_c_A": {"r²SCAN+rVV10": [0.0, 0.027, 0.052], "LDA": [0.0, 0.028, 0.055]}, "polarisation_of_the_ions'_shifts_by_formal_charges_uC_per_cm2": {"r²SCAN+rVV10": 12.3, "LDA": 13.4}, "mean_angle_at_the_anions_that_join_octahedra_deg": {"r²SCAN+rVV10": 153.2, "LDA": 152.1}, "what_explains_them_in_r²SCAN+rVV10": {"by_element": {"Sr": {"mean_bond_A": 2.643, "shortest_bond_A": 2.462, "coordination": 7.6, "largest_shift_A": 0.28}, "La": {"mean_bond_A": 2.556, "shortest_bond_A": 2.42, "coordination": 7.3, "largest_shift_A": 0.28}, "Li": {"mean_bond_A": 2.152, "shortest_bond_A": 2.084, "coordination": 3.7, "largest_shift_A": 0.83}, "Zr": {"mean_bond_A": 2.097, "shortest_bond_A": 2.052, "coordination": 6.0, "largest_shift_A": 0.1}, "O": {"largest_shift_A": 0.58}}, "framework's_bonds": {"ideal": 48, "lost": 0, "new": 0}, "valence_edge": {"over_the_mean_potential_at_the_oxygen_cores_eV": 121.53, "elements'_shares": {"O": 0.95}}, "conduction_edge": {"over_the_mean_potential_at_the_oxygen_cores_eV": 125.92, "elements'_shares": {"Zr": 0.83, "Sr": 0.09, "O": 0.07}}}, "changes": {"from": "perovskite SrZrO₃, stress-free", "1000 over the mean static permittivity": {"r²SCAN+rVV10": 1.4, "LDA": 1.6, "methods_agree_on_the_sign": "yes"}, "the permittivity between fields of ±1 MV/cm along the most polarisable axis": {"r²SCAN+rVV10": 1.0, "LDA": 0.0, "methods_agree_on_the_sign": "too close to tell"}, "the gap, in eV": {"r²SCAN+rVV10": 0.08, "LDA": 0.09, "dielectric-dependent hybrid": 0.1, "methods_agree_on_the_sign": "yes"}}, "r²SCAN+rVV10_structure": {"cell_A": [[8.175, 0.0, 0.0], [0.0, 8.157, 0.06], [0.0, 0.06, 8.178]], "fractional_positions": {"Sr": "0.0000 0.0227 0.0061; 0.0000 0.5121 0.0252; 0.0000 0.5134 0.5155; 0.5000 0.9767 0.9838; 0.5000 0.9907 0.4864; 0.5000 0.4807 0.4916", "La": "0.0000 0.0166 0.5224", "Li": "0.5000 0.5628 0.0719", "Zr": "0.2544 0.2538 0.2452; 0.2542 0.2529 0.7539; 0.2488 0.7524 0.2511; 0.2533 0.7414 0.7559; 0.7456 0.2538 0.2452; 0.7458 0.2529 0.7539; 0.7512 0.7524 0.2511; 0.7467 0.7414 0.7559", "O": "0.1969 0.2759 0.9968; 0.0000 0.1956 0.2837; 0.2958 0.0009 0.2102; 0.2810 0.2069 0.4957; 0.0000 0.2599 0.6960; 0.2106 0.9949 0.7792; 0.3009 0.7072 0.0021; 0.0000 0.7845 0.1989; 0.2028 0.5011 0.2833; 0.2037 0.7936 0.4988; 0.0000 0.7054 0.7853; 0.2703 0.4970 0.6922; 0.8031 0.2759 0.9968; 0.5000 0.3145 0.2207; 0.7042 0.0009 0.2102; 0.7190 0.2069 0.4957; 0.5000 0.2064 0.7759; 0.7894 0.9949 0.7792; 0.6991 0.7072 0.0021; 0.5000 0.7150 0.2962; 0.7972 0.5011 0.2833; 0.7963 0.7936 0.4988; 0.5000 0.7868 0.7114; 0.7297 0.4970 0.6922"}}, "notes_on_the_results": {"doubts": ["In r²SCAN+rVV10, PBEsol and the LDA the cell is polar, so its permittivity may be a frozen ferroelectric's, and far from that at room temperature."]}, "run_times": ["a search with the learned potential PET-MAD (40 atoms): 244 s on 16 vCPUs (AMD EPYC).", "PBEsol relaxation in VASP, 4 runs (40 atoms): 314 to 442 s each on 32 vCPUs (AMD EPYC, Intel Xeon).", "PBEsol forces on displaced atoms in VASP, 8 runs (40 atoms): 1,298 to 2,878 s each on 32 vCPUs (AMD EPYC, Intel Xeon).", "r²SCAN+rVV10 relaxation in VASP, 2 runs (40 atoms): 959 to 2,769 s each on 32 vCPUs (AMD EPYC, Intel Xeon).", "PBEsol permittivity and Born charges by perturbation theory in VASP, 2 runs (40 atoms): 1,714 to 1,969 s each on 32 vCPUs (AMD EPYC).", "r²SCAN+rVV10 forces on displaced atoms in VASP, 7 runs (40 atoms): 869 to 1,538 s each on 32 vCPUs (AMD EPYC, Intel Xeon).", "r²SCAN+rVV10 relaxation under constant forces in VASP, 3 runs (40 atoms): 1,127 to 1,549 s each on 32 vCPUs (AMD EPYC).", "r²SCAN+rVV10 levels on a fine mesh in VASP (40 atoms): 893 s on 32 vCPUs (Intel Xeon).", "PBEsol relaxation under constant forces in VASP, 2 runs (40 atoms): 415 s each on 32 vCPUs (AMD EPYC).", "PBEsol levels on a fine mesh in VASP, 2 runs (40 atoms): 656 to 738 s each on 32 vCPUs (AMD EPYC).", "LDA relaxation in VASP (40 atoms): 695 s on 32 vCPUs (Intel Xeon).", "LDA forces on displaced atoms in VASP, 4 runs (40 atoms): 361 to 1,520 s each on 32 vCPUs (AMD EPYC, Intel Xeon).", "LDA permittivity and Born charges by perturbation theory in VASP (40 atoms): 3,192 s on 32 vCPUs (AMD EPYC).", "LDA relaxation under constant forces in VASP, 2 runs (40 atoms): 467 to 494 s each on 32 vCPUs (AMD EPYC).", "LDA levels on a fine mesh in VASP (40 atoms): 952 s on 32 vCPUs (AMD EPYC).", "HSE06 single point in VASP (40 atoms): 1,560 s on 32 vCPUs (AMD EPYC).", "dielectric-dependent hybrid single point in VASP (40 atoms): 1,167 s on 32 vCPUs (AMD EPYC)."]}